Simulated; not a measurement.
{"reaction": "Fe(CO)4(PF3) → Fe(CO)4 + PF3", "what": "Loss of PF3 from tetracarbonyl(trifluorophosphine)iron as a neutral molecule, in the gas", "ligands": {"CO": "carbonyl", "PF3": "trifluorophosphine"}, "about": "Each species is calculated as one uncharged molecule in vacuum, in its lowest form found, whatever its form in a real solid, liquid or vapour. Molecules are chosen to fill series, and some have never been made.", "series": ["Loss of L from Fe(CO)4L as a neutral molecule, in the gas"], "method": {"program": "The DFT code, in Gaussian basis sets, with all electrons and scalar relativity (X2C).", "structures": "Shapes, conformers and spins were searched with the learned potential OrbMol-v2. The lowest few of each spin were then relaxed in PBE0-D3(BJ), which also gave the harmonic vibrations. That used x2c-TZVPPall on C and H, and the energies' basis on other atoms.", "energies": "Single points on those structures, each with a search for lower electronic states, in x2c-TZVPPall (quadruple zeta from K on) with added diffuse functions, and with no counterpoise correction. Open shells are unrestricted, and so is a singlet where that lowers it. Each species has the spin that is lowest in ωB97M-V, which is the main method. ωB97M(2) is a double hybrid. Its second-order term can fail badly for a partly filled d shell, above all in the first row.", "CCSD(T)": "On restricted Hartree–Fock orbitals, in x2c-TZVPPall, plus MP2's change on going to x2c-QZVPPall with added diffuse functions. Hf to Hg instead have cc-pwCVTZ-PP and cc-pwCVQZ-PP, with core potentials. The valence is correlated, with any shells just under it, and the rest is frozen. It isn't extrapolated to a complete basis.", "thermal_terms": "An ideal gas at 1 bar, of rigid rotors with PBE0-D3(BJ)'s unscaled harmonic vibrations. The entropy of modes under about 100 cm⁻¹ is damped by Grimme's formula. Only one conformer counts, so entropies and free energies of floppy molecules are rough. All the methods share these terms, and the spin–orbit shift.", "charges_and_bond_orders": "Intrinsic charges and spin populations come from the DFT code's own form of intrinsic atomic orbitals, and bond orders are Wiberg–Mayer indices in similar orbitals.", "spin_orbit_coupling": "Only degenerate radicals' first-order lowering is counted, from their PBE0 orbitals, or for a free atom from the DFT code's built-in PBE atom."}, "check_against_measurements": "On 25 measured binding enthalpies of neutral ligands (mostly CO on transition metals, and amines and ethers on group 13), ωB97M-V is off by a mean of 13 kJ/mol (12%), and misses the marks that were set beforehand. Its changes between like molecules are 52% off, and 23 of the 27 clear ones have the right sign. The other methods' mean errors are PBE0-D3(BJ) 14% (a miss), r²SCAN-D4 17% (a miss), ωB97M(2) 27% (a miss), CCSD(T) 9.9% on 18. CCSD(T)'s leaves out 2 cases with a free Cu atom or opposed spins, withheld by a rule made after this check showed that such values can be far off.", "check_of_the_search": "Of 139 random reactions that were searched again, with 2.5 times the effort and other random starts, 0 of 263 species and 2 of 32 saddles came out over 4 kJ/mol lower. The largest fall in a barrier was 41 kJ/mol (13%). The reaction enthalpies moved by a mean of 0.1 kJ/mol (0.04%). That leaves out 1 whose repeat hadn't ended.", "doubts": ["Some of these results are doubtful; see the notes after them."], "products_less_reactants": {"enthalpy_at_298_K_kJ_per_mol": {"ωB97M-V": 139.2, "PBE0-D3(BJ)": 151.8, "r²SCAN-D4": 170.3, "ωB97M(2)": 254.7, "CCSD(T)": 192.2}, "agreement": "The 5 values agree on its sign. They span 115 kJ/mol, or 83% of ωB97M-V's.", "its_parts_kJ_per_mol": {"ωB97M-V electronic energy": 150.3, "spin–orbit shift": 0.0, "PBE0-D3(BJ) zero-point energy": -13.1, "heating to 298 K": 2.0}, "PBE0-D3(BJ)_entropy_at_298_K_J_per_mol_K": 196, "ωB97M-V_Gibbs_energy_at_1_bar_kJ_per_mol": {"298 K": 81, "500 K": 40, "700 K": -1}, "D3(BJ)_dispersion's_part_of_PBE0's_value_kJ_per_mol": 18.2}, "the_broken_bond_in_PBE0-D3(BJ)": {"ligand": "PF3", "distances_Å": {"Fe–P": 2.08}, "bond_order": 0.61, "relaxed_force_constant_N_per_m": 233, "ligand's_intrinsic_charge_e": 0.07, "ligand's_Bader_charge_e": 0.02, "electronic_energy_to_part_the_unrelaxed_fragments_kJ_per_mol": 238, "their_relaxation_afterwards_kJ_per_mol": {"the rest": -75, "the ligand": -1}}, "ceilings_on_the_rate": {"method": "A rough ceiling, as no path was searched: the equilibrium constant, times the rate at which the two products would rejoin if every collision of hard spheres 5 Å across did so, and at most kT/h. A barrier to rejoining, a change of spin or the need to line up makes the real rate lower, perhaps by powers of ten. It's the forward rate alone, in the high-pressure limit, so a small molecule at a reactor's pressure can be far slower, and a surface far faster. The rates aren't checked against measurements, and an error of 10 kJ/mol changes one 8-fold at 300 °C. The methods share their entropies, whose error can be tenfold too, and isn't in the spread.", "200 °C": {"log10_of_the_rate_per_s": {"ωB97M-V": 4.7, "PBE0-D3(BJ)": 3.3, "r²SCAN-D4": 1.3, "ωB97M(2)": -8.0, "CCSD(T)": -1.2}, "spread_across_methods_in_powers_of_ten": 12.7, "in_ωB97M-V": {"set_by": "the products' parting", "ΔH_kJ_per_mol": 138, "log10_of_the_prefactor_of_exp(−ΔH/RT)_per_s": 19.9}}, "300 °C": {"log10_of_the_rate_per_s": {"ωB97M-V": 7.4, "PBE0-D3(BJ)": 6.2, "r²SCAN-D4": 4.5, "ωB97M(2)": -3.1, "CCSD(T)": 2.6}, "spread_across_methods_in_powers_of_ten": 10.5, "in_ωB97M-V": {"set_by": "the products' parting", "ΔH_kJ_per_mol": 137, "log10_of_the_prefactor_of_exp(−ΔH/RT)_per_s": 19.9}}, "400 °C": {"log10_of_the_rate_per_s": {"ωB97M-V": 9.3, "PBE0-D3(BJ)": 8.3, "r²SCAN-D4": 6.8, "ωB97M(2)": 0.3, "CCSD(T)": 5.1}, "spread_across_methods_in_powers_of_ten": 9.0, "in_ωB97M-V": {"set_by": "the products' parting", "ΔH_kJ_per_mol": 136, "log10_of_the_prefactor_of_exp(−ΔH/RT)_per_s": 19.8}}}, "species": [{"species": "Fe(CO)4(PF3)", "name": "tetracarbonyl(trifluorophosphine)iron", "formula": "C4F3FeO4P", "spin": "singlet", "spins_tried": ["singlet", "triplet"], "starts_relaxed": {"by the learned potential": 21, "by DFT, until clearly higher": 4}, "in_PBE0-D3(BJ)": {"bonds_to_the_centre": [{"ligand": "CO", "count": 4, "distances_Å": {"Fe–C": 1.782}, "bond_order": 0.76, "relaxed_force_constant_N_per_m": 301, "ligand's_intrinsic_charge_e": -0.13}, {"ligand": "PF3", "count": 1, "distances_Å": {"Fe–P": 2.08}, "bond_order": 0.61, "relaxed_force_constant_N_per_m": 233, "ligand's_intrinsic_charge_e": 0.07}], "angles_degrees": {"C–Fe–C": [89, 90, 125, 177], "C–Fe–P": [91, 116, 119]}, "centre's_charge_e": {"intrinsic": 0.37, "Bader": 0.58}, "dipole_moment_D": 0.07, "highest_filled_level_eV": -7.33, "orbital_gap_eV": 6.13, "zero_point_energy_kJ_per_mol": 121.1, "entropy_at_298_K_J_per_mol_K": 491, "strongest_harmonic_infrared_bands_[cm⁻¹,km/mol]": [[886, 684], [898, 147], [2109, 1312], [2130, 1680], [2197, 160]], "atoms_Å": "Fe 0.000 0.000 0.000; C 0.647 -1.145 -1.203; O 1.065 -1.877 -1.968; C 0.678 0.247 1.627; O 1.116 0.402 2.666; C 1.109 1.248 -0.644; O 1.822 2.031 -1.054; C -1.040 -1.309 0.639; O -1.689 -2.147 1.046; F -2.947 1.048 0.389; P -1.662 1.151 -0.490; F -1.532 2.706 -0.524; F -2.359 0.981 -1.878"}}, {"species": "Fe(CO)4", "name": "tetracarbonyliron", "formula": "C4FeO4", "spin": "triplet", "⟨S²⟩_in_ωB97M-V": 2.028, "spins_tried": ["singlet", "triplet"], "electronic_energies_of_other_low_spins_over_this_one_kJ_per_mol": {"singlet": {"ωB97M-V": 43.4, "PBE0-D3(BJ)": 39.7, "r²SCAN-D4": 29.1, "ωB97M(2)": -34.8}}, "starts_relaxed": {"by the learned potential": 34, "by DFT, until clearly higher": 4}, "in_PBE0-D3(BJ)": {"bonds_to_the_centre": [{"ligand": "CO", "count": 2, "distances_Å": {"Fe–C": 1.818}, "bond_order": 0.77, "relaxed_force_constant_N_per_m": 229, "ligand's_intrinsic_charge_e": -0.17}, {"ligand": "CO", "count": 2, "distances_Å": {"Fe–C": 1.844}, "bond_order": 0.74, "relaxed_force_constant_N_per_m": 212, "ligand's_intrinsic_charge_e": -0.13}], "angles_degrees": {"C–Fe–C": [97, 99, 151]}, "centre's_charge_e": {"intrinsic": 0.59, "Bader": 0.76}, "centre's_intrinsic_spin_population": 1.63, "dipole_moment_D": 1.11, "highest_filled_level_eV": -6.86, "orbital_gap_eV": 3.75, "zero_point_energy_kJ_per_mol": 85.5, "entropy_at_298_K_J_per_mol_K": 413, "strongest_harmonic_infrared_bands_[cm⁻¹,km/mol]": [[439, 44], [526, 64], [559, 83], [2094, 1078], [2106, 2734]], "atoms_Å": "Fe 0.000 0.000 0.000; C 0.174 -1.719 -0.566; O 0.274 -2.796 -0.920; C -1.809 0.006 0.181; O -2.941 0.002 0.293; C 0.143 0.866 -1.621; O 0.186 1.359 -2.643; C 0.480 -0.215 1.768; O 0.734 -0.396 2.859"}}, {"species": "PF3", "name": "phosphorus trifluoride", "formula": "F3P", "smiles": "FP(F)F", "spin": "singlet"}], "notes_on_the_results": {"doubts": ["ωB97M-V's reaction energy is 53 kJ/mol below CCSD(T)'s 203 (both electronic), so the main value is unsure.", "The reaction energy by ωB97M(2) lies 84 kJ/mol outside the range of ωB97M-V, PBE0-D3(BJ) and r²SCAN-D4. Either side may be wrong, as where one determinant describes a species badly.", "The methods disagree on the spin of Fe(CO)4: the singlet is lower in ωB97M(2). Every value is for the triplet.", "CCSD(T) is unsure for Fe(CO)4, whose T1 diagnostic is 0.046."]}, "run_times": ["search over shapes, conformers and spins, with the learned potential OrbMol-v2, 3 runs (4 to 13 atoms): 13 to 100 s each on 4 vCPUs (AMD EPYC, Intel Xeon).", "PBE0-D3(BJ) relaxations and vibrations, in the DFT code (13 atoms): 1,594 s on 8 vCPUs (AMD EPYC).", "single points in four functionals, with PBE0's charges and bond orders, in the DFT code (13 atoms): 188 s on 8 vCPUs (AMD EPYC).", "PBE0-D3(BJ) relaxations and vibrations, in the DFT code, 2 runs (4 to 9 atoms): 23 to 2,330 s each on 4 vCPUs (AMD EPYC).", "single points in four functionals, with PBE0's charges and bond orders, in the DFT code, 3 runs (4 to 9 atoms): 13 to 347 s each on 4 vCPUs (AMD EPYC).", "CCSD(T) in a triple-zeta basis, and MP2 in a quadruple-zeta one, in the DFT code (13 atoms): 27 s on one H200.", "CCSD(T) in a triple-zeta basis, and MP2 in a quadruple-zeta one, in the DFT code (9 atoms): 1,869 s on 16 vCPUs (AMD EPYC).", "CCSD(T) in a triple-zeta basis, and MP2 in a quadruple-zeta one, in the DFT code (4 atoms): 8 s on 4 vCPUs (AMD EPYC).", "PBE0-D3(BJ) single points of the two unrelaxed fragments, in the DFT code (9 atoms): 22 s on 4 vCPUs (AMD EPYC)."]}